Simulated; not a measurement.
{"conductor": "TaN (WC type)", "boundary": "(22-45) twin boundary", "disorientation_deg": 94, "series": ["The resistance of grain boundaries in TaN (WC type): twins by 180° on planes through [1-100]", "The resistance of the (22-45) twin boundary in WC type conductors"], "method": "Landauer transmission at zero bias between two semi-infinite perfect crystals, from plane-wave PAW DFT in our DFT code, in r²SCAN, PBEsol and LDA, all on one structure. The junction's potential comes from a slab of 300 atoms, with about 25 Å or more of each crystal, k-points that span 38 Å or more, Fermi–Dirac occupations at 300 K and no search for lower electronic states. Each crystal's potential comes from a bulk run of its own. The plane waves fade out smoothly around 510 eV in r²SCAN, 480 eV in PBEsol and 510 eV in LDA. The conductance per area, G, is averaged over the electrons' energies at 300 K, with the atoms at rest, and is summed over 1,081 inequivalent k-points in r²SCAN, which the program refined. With G₁ and G₂ the perfect crystals' ballistic conductances, the specific resistance is 1/G − (1/G₁ + 1/G₂)/2, a formula that takes the arriving electrons' directions to be randomised. G is both spins' sum, as if they mixed freely in the crystals. 1 fΩ m² is 10⁻¹⁵ Ω m². In r²SCAN, PBEsol and LDA we left out the program's second self-consistent run, at 300 K and on refined k-points.", "structure_found_by": "The clean boundary is flat, ordered and at 0 K. 4,759 trials on interatomic potentials, ranked by the learned potential PET-MAD, proposed its forms, at the crystal's own composition. r²SCAN relaxed the best in a periodic bicrystal, whose boundaries are about 13 Å apart, and this is the lowest that ended soundly, or the simplest that ties with it. It was then set between two perfect crystals at r²SCAN's lattice, which were held at the offset of that bicrystal's grains, and r²SCAN relaxed the 19 Å between them again, in a slab with about 7 Å or more of each.", "tests": "On 15 ordered grain boundaries in 11 conductors, 25 Å of each crystal in the slab changed the resistance by at most 0.5%. Relaxing a region about 10 Å thicker around each of those boundaries changed its resistance by at most 2%. As a second code, SIESTA with TBtrans repeated 200 of our smaller ordered boundaries in PBEsol, on the same structures and by the same formula. Of those, 95 had a guest, and 183 were drawn at random. It gave no result on 2 more. Our DFT code's whole resistance differed from SIESTA's by a median 1.3%, and by at most 20%.", "lab_check": "We found no usable measurement of the resistance of a boundary or fault in such a compound. On elemental metals' clean boundaries this method missed its lab check, as in earlier studies, since real polycrystals resisted up to several times as much.", "doubts": ["Some of these results are doubtful; see the notes after them."], "results": {"r²SCAN": {"specific_resistance_fOhm_m2": 71.5, "conductance_per_fOhm_m2": 0.009378, "perfect_crystal's_ballistic_conductance_per_fOhm_m2": 0.0284, "percent_of_channels_reflected": 67.0, "specific_resistance_by_spin_fOhm_m2": {"up": 155, "down": 135}, "program's_estimate_of_the_k_sum's_error_in_the_conductance_percent": 1.0}, "PBEsol": {"specific_resistance_fOhm_m2": 60.5, "conductance_per_fOhm_m2": 0.01152, "perfect_crystal's_ballistic_conductance_per_fOhm_m2": 0.038, "percent_of_channels_reflected": 69.7, "specific_resistance_by_spin_fOhm_m2": {"up": 120, "down": 120}, "program's_estimate_of_the_k_sum's_error_in_the_conductance_percent": 1.0}, "LDA": {"specific_resistance_fOhm_m2": 59.3, "conductance_per_fOhm_m2": 0.0118, "perfect_crystal's_ballistic_conductance_per_fOhm_m2": 0.0392, "percent_of_channels_reflected": 69.9, "specific_resistance_by_spin_fOhm_m2": {"up": 119, "down": 119}, "program's_estimate_of_the_k_sum's_error_in_the_conductance_percent": 1.0}}, "range_across_methods_as_percent_of_their_mean": 19.1, "resistivity_that_one_such_boundary_across_a_line_every_10_nm_would_add_uOhm_cm": {"r²SCAN": 715, "PBEsol": 605, "LDA": 593}, "copper_calculated_likewise": {"boundary": "Σ5 (210)[001] symmetric tilt boundary", "specific_resistance_fOhm_m2": {"r²SCAN": 0.142, "PBEsol": 0.14, "LAK": 0.146}, "this_boundary's_over_that": {"r²SCAN": 500, "PBEsol": 430}}, "the_boundary": {"about": "In r²SCAN, for the clean boundary in the periodic bicrystal. A bond joins unlike atoms within 2.78 Å. An atom is disturbed if its neighbours lie, as a root mean square, over a tenth of the shortest bond from their places in either grain.", "lattice_constants_A": [2.937, 2.937, 2.885], "energy_J_m2": 3.287, "excess_volume_A3_per_A2": 0.98, "repeat's_area_A2": 47.5, "the_boundary's_plane_is": "no mirror or glide plane", "disturbed_atoms_per_nm2": 48.4, "net_bonds_missing_per_nm2": 27.4, "shortest_distances_A": {"bicrystal": {"N–N": 2.65, "N–Ta": 2.01, "Ta–Ta": 2.71}, "bulk": {"N–N": 2.88, "N–Ta": 2.23, "Ta–Ta": 2.88}}}, "its_electrons": {"method": "r²SCAN", "percent_reflected_at_0.15_eV_below_the_Fermi_level_at_it_and_0.15_eV_above": [49, 67, 82], "least_and_most_Bader_charge_e": {"between_the_crystals": {"Ta": [0.91, 1.93], "N": [-1.73, -1.6]}, "in_the_lower_crystal": {"N": -1.66, "Ta": 1.66}}, "least_and_most_moment_muB": {"Ta": [0.0, 0.22], "N": [0.0, 0.02]}}, "structure": {"repeat_in_the_plane_A": [[5.0862, 0.0, 0.0], [-2.5431, 9.3371, 0.0]], "lower_crystal": {"fills_the_heights_below_A": 3.632, "vectors_A": [[5.0862, 0.0, 0.0], [2.5431, 9.3371, 0.0], [0.0, -4.0913, 0.4536]], "atoms_A": [["Ta", 0.795, 7.249, 4.652], ["N", 1.643, 7.512, 6.694]]}, "atoms_between_A": [["Ta", 3.338, 6.096, 3.744], ["N", -0.9, 4.051, 3.973], ["Ta", 3.339, 2.005, 4.197], ["N", 1.643, 9.294, 4.426], ["Ta", 0.794, 7.248, 4.655], ["N", 1.642, 5.207, 4.881], ["Ta", 0.796, 3.162, 5.105], ["N", 1.644, 1.114, 5.329], ["Ta", -1.749, 8.402, 5.563], ["N", -0.902, 6.361, 5.792], ["Ta", 3.338, 4.318, 6.012], ["N", 4.19, 2.272, 6.227], ["Ta", 3.338, 0.22, 6.464], ["N", 1.64, 7.513, 6.703], ["Ta", 0.794, 5.471, 6.933], ["N", 1.642, 3.432, 7.143], ["Ta", 0.801, 1.382, 7.363], ["N", -0.902, 8.667, 7.602], ["Ta", -1.756, 6.617, 7.843], ["N", -0.897, 4.583, 8.056], ["Ta", 3.355, 2.538, 8.259], ["N", 4.18, 0.49, 8.491], ["Ta", 0.783, 7.778, 8.755], ["N", 1.628, 5.746, 8.989], ["Ta", 0.8, 3.687, 9.203], ["N", 1.645, 1.661, 9.398], ["Ta", -1.755, 8.957, 9.635], ["N", -0.918, 6.899, 9.869], ["Ta", 3.33, 4.795, 10.12], ["N", 4.241, 2.788, 10.214], ["Ta", 3.34, 0.834, 10.506], ["N", 1.616, 8.1, 10.785], ["Ta", 0.743, 5.994, 11.083], ["N", 1.594, 3.963, 11.22], ["Ta", 0.713, 1.894, 11.515], ["N", 1.625, -0.016, 11.529], ["Ta", -1.792, 7.098, 11.945], ["N", -0.991, 5.183, 11.997], ["N", 4.207, 1.157, 12.516], ["Ta", 0.634, 8.596, 12.703], ["Ta", 2.57, 4.271, 13.062], ["N", 0.974, 4.878, 14.149], ["Ta", 1.864, 6.774, 14.332], ["Ta", 4.41, 1.442, 14.549], ["N", 0.93, 8.919, 14.668], ["N", 3.512, 3.58, 14.849], ["Ta", -0.724, 5.619, 15.109], ["N", -1.66, 7.653, 15.573], ["Ta", 1.702, 0.307, 15.604], ["N", 0.86, 2.349, 15.907], ["Ta", 1.772, 4.364, 16.018], ["N", 0.912, 6.483, 16.334], ["Ta", 1.754, 8.538, 16.569], ["N", 3.428, 1.238, 16.738], ["Ta", -0.79, 3.246, 16.909], ["N", 3.465, 5.296, 17.17], ["Ta", -0.79, 7.336, 17.446], ["N", 0.913, 0.056, 17.663], ["Ta", 1.738, 2.092, 17.862], ["N", 0.906, 4.133, 18.085], ["Ta", 1.753, 6.167, 18.331], ["N", 0.905, 8.235, 18.582], ["Ta", 4.284, 0.953, 18.79], ["N", 3.446, 2.989, 18.998], ["Ta", -0.793, 5.017, 19.222], ["N", -1.642, 7.071, 19.475], ["Ta", -0.795, 9.123, 19.7], ["N", 0.9, 1.833, 19.921], ["Ta", 1.75, 3.869, 20.138], ["N", 0.901, 5.913, 20.371], ["Ta", 1.75, 7.963, 20.6], ["N", 3.443, 0.675, 20.831], ["Ta", 4.291, 2.72, 21.05], ["N", 3.444, 4.762, 21.277], ["Ta", -0.794, 6.805, 21.505], ["N", -1.643, 8.854, 21.737], ["Ta", 1.747, 1.565, 21.961], ["N", 0.9, 3.609, 22.186], ["Ta", 1.748, 5.652, 22.411], ["N", 0.9, 7.698, 22.64]], "upper_crystal": {"fills_the_heights_above_A": 22.754, "vectors_A": [[-5.0862, 0.0, 0.0], [-2.5431, -9.3371, 0.0], [0.0, 4.0913, 0.4536]], "atoms_A": [["Ta", 1.748, 2.088, 17.877], ["N", 0.9, 1.825, 19.919]]}}, "notes_on_the_results": {"doubts": ["Few or none of the search's random starts led straight to this form, so a lower one may well exist.", "In r²SCAN, PBEsol and LDA: a crystal has few channels. ", "In PBEsol and LDA: the program warned of lost moment."]}, "run_times": ["r²SCAN relaxation between two leads, in our DFT code (142 atoms): 113 s on one H100.", "transmission in our DFT code, with no result as it ran out of memory, 9 runs: 29 to 45 s each on one H100.", "r²SCAN transmission in our DFT code, in which at least one calculation stopped for want of memory, 3 runs: 4 to 16 s each on 32 vCPUs (AMD EPYC, Intel Xeon).", "PBEsol transmission in our DFT code, in which at least one calculation stopped for want of memory, 3 runs: 4 to 16 s each on 32 vCPUs (Intel Xeon).", "LDA transmission in our DFT code, in which at least one calculation stopped for want of memory, 3 runs: 3 to 13 s each on 32 vCPUs (AMD EPYC, Intel Xeon).", "r²SCAN transmission in our DFT code (300 atoms): 2,029 s on one H100.", "PBEsol transmission in our DFT code (300 atoms): 2,114 s on one H100.", "LDA transmission in our DFT code (300 atoms): 1,932 s on one H100."]}